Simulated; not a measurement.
{"formula": "Zr12ZnIn3", "space_group": "P4/mmm", "property": "Bader charges", "method": {"name": "r²SCAN, with Bader's analysis of the density", "program": "our DFT code", "known_error": "In our tests on over 100 crystals, our DFT code's and VASP's mean charges of an element differed by 0.01 e in the median, and by about 0.3 e at most, in perchlorates, where our DFT code's match a calculation with all the electrons."}, "notes": ["Sites are numbered by element in the order of the structure's list, and are given only where an element's atoms differ by 0.05 e or more.", "A Bader charge is not an oxidation state: in a salt it's usually smaller, and in an alloy it also counts how the atoms share the space.", "Our own script averages the atoms' charges, and gives any maximum of the density on a bond between two like atoms of a non-metal or metalloid to those atoms.", "Electrons between the atoms, as in an electride, count as an atom's unless the density has a maximum there."], "values": {"mean_charges_e": {"Zr": 0.49, "Zn": -1.37, "In": -1.49}, "charges_of_unlike_sites_e": {"Zr1": 0.36, "Zr2": 0.5, "Zr3": 0.53, "Zr4": 0.5, "Zr5": 0.48}, "mean_basin_volumes_Å3": {"Zr": 20.1, "Zn": 23.2, "In": 28.4}}, "structure": {"cell": {"a": 4.439, "c": 17.714}, "sites": [["Zr", "1a", 0, 0, 0], ["Zr", "1b", 0, 0, 0.5], ["Zr", "2g", 0, 0, 0.2463], ["Zr", "4i", 0, 0.5, 0.1196], ["Zr", "4i", 0, 0.5, 0.3734], ["Zn", "1c", 0.5, 0.5, 0], ["In", "1d", 0.5, 0.5, 0.5], ["In", "2h", 0.5, 0.5, 0.2461]], "relaxed_in": "r²SCAN", "starting_structure": "a calculated one from the Alexandria database"}, "ground_state": {"method": "r²SCAN", "program": "our DFT code", "energy_above_hull_meV_per_atom": 10, "magnetic_order": "none"}, "run_times": {"this_property": ["Our DFT code, r²SCAN single point with Bader charges (16 atoms, 676 k-points): 24 s on 16 vCPUs (AMD EPYC)."]}}